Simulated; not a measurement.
{"formula": "AsSeI", "space_group": "P2_1/c", "property": "the gap and the moments in a hybrid functional", "method": {"name": "a hybrid functional, starting from the crystal as relaxed in r²SCAN+rVV10", "program": "dft", "settings": {"hybrid": "r2SCAN0"}, "run_in": "r²SCAN0", "as_run": ["The DFT code calculated the crystal as relaxed in r²SCAN+rVV10, with no atom moved, in r²SCAN0, which has 25% exact exchange at every range, with the rest of exchange and correlation from r²SCAN."], "in_general": "Bands and any moments are made self-consistent in the hybrid from the ground state's magnetic order, with atoms held and without spin–orbit coupling. The less a crystal screens, the more exact exchange it needs. In our tests against 125 nonmagnetic solids' measured gaps, HSE06 was mostly nearer where PBE0 gave under 5 eV, which averaged 0.5 too wide. PBE0 was nearer above. Beyond 6.5 eV both fell short. The DFT code gives the levels and the moments, and our own scripts find the band edges among them.", "caveats": ["Spin–orbit coupling, which is left out, may narrow this gap. In our tests on 207 iodides, pooled over methods from PBE and r²SCAN to hybrids and G₀W₀, it took 0.2 eV off the gap in the median, and up to 0.5."]}, "notes": ["The DFT code calculated the crystal as relaxed in r²SCAN+rVV10, with no atom moved, in r²SCAN0, which has 25% exact exchange at every range, with the rest of exchange and correlation from r²SCAN."], "structure": {"cell": {"a": 8.903, "b": 4.097, "c": 13.001, "beta": 130.51}, "sites": [["As", "4e", 0.2207, 0.1269, 0.3616], ["Se", "4e", 0.0882, 0.5458, 0.1853], ["I", "4e", 0.3587, -0.0036, 0.0808]], "relaxed_in": "r²SCAN+rVV10", "starting_structure": "a measured one from the Crystallography Open Database"}, "values": {"band_gap_by_r²SCAN0_in_eV": 2.88}, "notes_on_the_results": {"notes": ["Band gap (r²SCAN0): 2.88 eV, indirect, from Γ to the zone-boundary point k = (0.5, 0, 0). The least direct gap is 2.94 eV, at the zone-boundary point k = (0.5, 0, 0). Spin–orbit coupling, which is left out, may narrow this gap. In our tests on 207 iodides, pooled over methods from PBE and r²SCAN to hybrids and G₀W₀, it took 0.2 eV off the gap in the median, and up to 0.5. r²SCAN+rVV10's own gap is 1.58 eV, and its least direct gap is 1.64 eV. Here k is in the reciprocal axes of the conventional cell."]}, "run_times": {"this_calculation": ["r²SCAN0 single point with band energies (12 atoms, 30 k-points, bands at 3 k-points): 3.0 min on 16 vCPUs (Intel Xeon)."]}}